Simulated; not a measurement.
{"formula": "CaPtV2O8", "space_group": "P-3m1", "property": "orbital make-up of the electronic states", "method": {"name": "r²SCAN, with Löwdin's projections of the states", "program": "our DFT code", "known_error": "In our tests on 61 crystals, our DFT code and VASP agreed within 0.05 eV on a centre and 1 point on a share nine times in ten, but another choice of orbitals often changes a share by 10 to 60% of itself, and typically moves a centre by 0.1 eV, or by 0.3 for an early metal's d and 0.7 for a metal's p."}, "notes": ["Our DFT code projects the states on free atoms' orbitals, made orthogonal by Löwdin's method, and our own script averages over energy, so counts and shares are approximate.", "A shell's centre is the mean energy of the middle 80% of its filled states, over all its element's atoms, and its marks are the means around their 10% and 90% points. Its count includes its share of the bonds, so a formally empty shell has one too.", "What a shell has below the lowest energy that is counted, as in the 2s bands of N, O and F, is left out, so its count can be short.", "Energies are from the valence-band top, and states are counted down to −12 eV. A shell may have gaps between its marks, so its centre is a mean and needn't be a level. Weight in a distant band can pull a mark far out, and the centre too.", "The shares of the highest filled and the lowest empty state are means over any states that are degenerate with them. Those within 0.3 eV can differ, since a flatter band nearby can outweigh that state.", "The rest of the states lies in shells that aren't named, such as most elements' outer s, or in no orbital, as between the atoms. Most metals' empty p shells aren't projected on, so their neighbours' counts and shares take in part of that weight.", "The empty d shell of Ca is projected on for the shares, and not for the counts.", "The d shell of Ca is wide enough to take in part of the neighbours' states, so its weight in the filled states can be too high.", "These states are calculated without spin–orbit coupling, which would split Pt 5d.", "The remaining notes are on the crystal's structure and ground state.", "In our tests on thirteen oxides of pentavalent V, the gap in r²SCAN was from 13% narrower than the measured one to 30% wider, and more often wider."], "structure": {"cell": {"a": 5.512, "c": 6.39}, "sites": [["Ca", "1a", 0, 0, 0], ["Pt", "1b", 0, 0, 0.5], ["V", "2d", "1/3", "2/3", 0.2293], ["O", "2d", "1/3", "2/3", 0.9758], ["O", "6i", 0.1576, 0.8424, 0.3009]], "relaxed_in": "r²SCAN", "starting_structure": "a calculated one from the Alexandria database"}, "values": {"filled_shells": {"Pt 5d": {"electrons_per_atom": 7.4, "centre_eV": -3.98, "lower_mark_eV": -6.8, "upper_mark_eV": -0.4}, "V 3d": {"electrons_per_atom": 3.0, "centre_eV": -3.68, "lower_mark_eV": -5.9, "upper_mark_eV": -1.9}, "O 2p": {"electrons_per_atom": 4.8, "centre_eV": -2.99, "lower_mark_eV": -5.9, "upper_mark_eV": -0.9}}, "shares_within_0.3_eV_of_the_valence_band_top_percent": {"O 2p": 60, "Pt 5d": 35, "V 3d": 3, "Ca 3d": 1, "the rest": 1}, "shares_within_0.3_eV_of_the_conduction_band_bottom_percent": {"V 3d": 34, "Pt 5d": 30, "O 2p": 25, "the rest": 11}, "shares_of_the_highest_filled_state_percent": {"O 2p": 61, "Pt 5d": 36, "V 3d": 1, "the rest": 1}, "shares_of_the_lowest_empty_state_percent": {"V 3d": 41, "Pt 5d": 28, "O 2p": 22, "the rest": 10}}, "ground_state": {"method": "r²SCAN", "program": "our DFT code", "energy_above_hull_meV_per_atom": 82, "magnetic_order": "none"}, "run_times": {"this_property": ["Our DFT code, r²SCAN single point with density of states, 2 runs (12 atoms, 144 k-points, 1,296-point k-mesh for the density of states): 11 s each on 16 vCPUs (AMD EPYC).", "Of these, the runs added for the analysis of the shells (methods run: r²SCAN) used 2.9 vCPU-minutes.", "Of these, the runs added for the analysis of the band edges (methods run: r²SCAN) used 2.9 vCPU-minutes.", "A calculation may also rest on runs that weren't added for it."]}}